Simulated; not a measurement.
{"formula": "SiO2", "space_group": "C222_1", "property": "Pockels effect", "method": {"name": "r²SCAN perturbation theory for χ⁽²⁾, the Raman tensors, the Born charges and the vibrations at Γ, in a clamped cell at 0 K and at low optical frequency", "program": "The DFT code, with our own scripts for combining those by Veithen, Gonze and Ghosez's formula", "known_error": "In our tests on ten bulk crystals with gaps over 1.5 eV in r²SCAN, a main entry was typically 16% from the measured one and 0.6 to 1.3 times it, but three or four times off against films of AlN and GaN, and other entries were rougher."}, "notes": ["r is in Voigt's notation, with x, y and z along a, b and c. Symmetry gives the entries that aren't listed, and all change sign in the inverted crystal.", "Each largest value is over all polarisations of the light and directions of the field. The field's sense, which isn't given, is the one that makes r positive, and its parts' signs follow that.", "A field E changes the refractive index n by −n³rE/2.", "The remaining notes are on the crystal's structure and ground state.", "The gap in r²SCAN is typically 20 to 30% too narrow, by our tests."], "caution": "The crystal's structure or ground state is in some doubt; see the notes after the results.", "values": {"largest_r_pm_per_V": 0.21, "largest_n3r_pm_per_V": 0.67, "largest_n3r_over_the_permittivity_along_the_field_pm_per_V": 0.17, "of_the_largest_r": {"light_polarised": "at θ = 52° from z and φ = 54° from x", "field": "at θ = 60° from z and φ = 29° from x", "electrons_part_pm_per_V": 0.16, "ions_part_pm_per_V": 0.05, "clamped_permittivity_along_the_field": 3.84, "vibrations_that_give_most": [{"frequency_cm-1": 228, "part_pm_per_V": 0.05, "kinetic_energy": "88% on O and 12% on Si"}, {"frequency_cm-1": 451, "part_pm_per_V": 0.04, "kinetic_energy": "66% on O and 34% on Si"}]}, "r_pm_per_V": {"r41": 0.2, "r63": 0.18, "r52": 0.16}, "electrons_parts_pm_per_V": {"r41": 0.15, "r63": 0.15, "r52": 0.15}, "ions_parts_pm_per_V": {"r41": 0.06, "r63": 0.03, "r52": 0.01}, "refractive_indices_for_light_polarised": {"along a": 1.467, "along b": 1.467, "along c": 1.469}}, "measured": ["Measured on SiO2 (quartz, P3121): refractive index 1.46 (single crystal, at 4300 nm, in the basal plane).", "Measured on SiO2 (α-quartz, P3121): refractive index 1.544 (along c, electronic long-wavelength limit, extrapolated from dispersion).", "Measured on SiO2 (P3221): refractive index 1.544 (at 589 nm, in the basal plane, mineralogical reference value).", "Measured on SiO2 (quartz, P3121): refractive index 1.54 (single crystal, at 1000 nm, along c).", "Measured on SiO2 (quartz, P3121): refractive index 1.553 (single crystal, at 450 nm, in the basal plane).", "Measured on SiO2 (α, P3121): refractive index 1.544 (along c, n_infinity, electronic long-wavelength limit)."], "structure": {"cell": {"a": 4.933, "b": 8.82, "c": 8.209}, "sites": [["Si", "8c", 0.0906, 0.1639, 0.4372], ["O", "4a", 0.809, 0, 0], ["O", "4b", 0, 0.1542, 0.25], ["O", "8c", 0.161, 0.2181, 0.9515]], "relaxed_in": "r²SCAN", "starting_structure": "a calculated one from the Materials Project"}, "ground_state": {"method": "r²SCAN", "program": "dft", "energy_above_hull_meV_per_atom": 9, "magnetic_order": "none"}, "notes_on_the_results": {"notes": ["The electrons' response keeps r²SCAN's own gap, which is about 6.3 eV on its k-mesh, though a mesh can miss the band edges. The cell is clamped, as above its acoustic resonances, so the part that a piezoelectric strain adds is left out.", "The product n³r is largest for about the same light and field as r.", "The ratio of n³r to the clamped permittivity along the field is largest for about the same light and field as r.", "The remaining notes are on the crystal's structure and ground state.", "The crystal's relaxation began in space group P2_1 with 12 atoms in the primitive cell, and ended within 0.03 Å of the higher symmetry of space group C222_1.", "The crystal lies 9 meV per atom above another structure of this formula, a measured one (COD 9005017) in space group P3_221."]}, "run_times": {"this_property": ["r²SCAN DFPT Raman tensors and χ⁽²⁾ with their ground state (12 atoms, 24 k-points, 75-point k-mesh for the density and further k-points of its own for the field's response): 29 s on 16 vCPUs (AMD EPYC).", "r²SCAN DFPT Γ-point phonons, permittivity and Born charges with their ground state (12 atoms, 48 k-points, further k-points of its own for the field's response): 19 s on 16 vCPUs (AMD EPYC).", "Together these used 13 vCPU-minutes."]}}